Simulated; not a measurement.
{"series": "recombinative desorption, as the reaction changes (crystal: Ge; face: (001)-2×1; cover of the other sites: none; site: the two atoms of one dimer; site's atoms: Ge and Si)", "what_changes": "the reaction", "about": "These values are gathered from the members' own records, and the series may have further members that aren't given here. A pair of members is compared in the methods that have both. The methods disagree on it if two put it in opposite orders, each by more than any stated margin, and it's otherwise too close to tell if one is within that margin. Signs are counted likewise. A percentage is null where the mean size is within the margin. Agreement between methods doesn't show that they're right.", "quantities": [{"quantity": "the barrier from the lowest earlier minimum on the surface to the saddle, in eV", "methods_and_checks": ["Plane-wave PAW DFT on slabs in the DFT code, with no zero-point terms. A learned potential proposed the structures, r²SCAN+rVV10 converged them, and any other method is a single point on those. This sort of step missed our check against measurements. Against 6 measured barriers to the desorption of H₂ from Si, Ge and diamond, and of HCl and HBr from Ge, with zero-point terms added and the lowest of our mechanisms for each, r²SCAN+rVV10 was off by 0.33 eV on average (15% of their mean size), and too high in 4. On the same structures the error was 0.34 eV (15%) in HSE06-D3(BJ), 0.43 eV (19%) in rev-vdW-DF2, 0.49 eV (21%) in RPBE. Of 8 differences over 0.3 eV between those cases, r²SCAN+rVV10 had the right sign in 8, and was off by 0.63 eV (39%) on average. Most of the references rest on desorption peaks with an assumed prefactor, and are uncertain by about 15%. The largest misses, on diamond, are each for one mechanism. RPBE has no dispersion term, so can put a state that dispersion binds, as it does a large adsorbed molecule, far too high. The methods' agreement is therefore also counted without it."], "members": [{"member": "Cl* + H* → HCl(g), at the two atoms of one dimer (Ge–Cl and Si–H)", "note": "Its own record lists a doubt. Its saddle is very loose, or another motion's.", "r²SCAN+rVV10": 2.11, "HSE06-D3(BJ)": 2.03, "rev-vdW-DF2": 1.85, "RPBE": 1.83}, {"member": "H* + H* → H₂(g), at the two atoms of one dimer (Ge–H and Si–H)", "note": "Its own record lists a doubt.", "r²SCAN+rVV10": 2.01, "HSE06-D3(BJ)": 2.0, "rev-vdW-DF2": 1.76, "RPBE": 1.78}], "agreement": {"margin": 0.03, "all methods but RPBE": {"on_each_member's_sign": {"agree": 2, "disagree": 0}, "on_each_pair's_order": {"agree": 0, "disagree": 0, "too_close_to_tell": 1}}, "all methods": {"on_each_member's_sign": {"agree": 2, "disagree": 0}, "on_each_pair's_order": {"agree": 0, "disagree": 0, "too_close_to_tell": 1}}, "HSE06-D3(BJ) against r²SCAN+rVV10": {"on_each_member's_sign": {"agree": 2, "disagree": 0}, "on_each_pair's_order": {"agree": 0, "disagree": 0, "too_close_to_tell": 1}, "mean_difference": -0.045, "mean_absolute_difference_as_percent_of_the_mean_size": 2.2, "mean_absolute_difference_in_changes_between_members_as_percent_of_their_mean_size": 70.0}, "rev-vdW-DF2 against r²SCAN+rVV10": {"on_each_member's_sign": {"agree": 2, "disagree": 0}, "on_each_pair's_order": {"agree": 1, "disagree": 0}, "mean_difference": -0.255, "mean_absolute_difference_as_percent_of_the_mean_size": 12.4, "mean_absolute_difference_in_changes_between_members_as_percent_of_their_mean_size": 10.0}, "RPBE against r²SCAN+rVV10": {"on_each_member's_sign": {"agree": 2, "disagree": 0}, "on_each_pair's_order": {"agree": 1, "disagree": 0}, "mean_difference": -0.255, "mean_absolute_difference_as_percent_of_the_mean_size": 12.4, "mean_absolute_difference_in_changes_between_members_as_percent_of_their_mean_size": 50.0}}}, {"quantity": "the largest rise on the whole way from the reactants to the products, any desorption included, in eV", "methods_and_checks": ["Plane-wave PAW DFT on slabs in the DFT code, with no zero-point terms. A learned potential proposed the structures, r²SCAN+rVV10 converged them, and any other method is a single point on those. This sort of step missed our check against measurements. Against 6 measured barriers to the desorption of H₂ from Si, Ge and diamond, and of HCl and HBr from Ge, with zero-point terms added and the lowest of our mechanisms for each, r²SCAN+rVV10 was off by 0.33 eV on average (15% of their mean size), and too high in 4. On the same structures the error was 0.34 eV (15%) in HSE06-D3(BJ), 0.43 eV (19%) in rev-vdW-DF2, 0.49 eV (21%) in RPBE. Of 8 differences over 0.3 eV between those cases, r²SCAN+rVV10 had the right sign in 8, and was off by 0.63 eV (39%) on average. Most of the references rest on desorption peaks with an assumed prefactor, and are uncertain by about 15%. The largest misses, on diamond, are each for one mechanism. RPBE has no dispersion term, so can put a state that dispersion binds, as it does a large adsorbed molecule, far too high. The methods' agreement is therefore also counted without it."], "members": [{"member": "Cl* + H* → HCl(g), at the two atoms of one dimer (Ge–Cl and Si–H)", "note": "Its own record lists a doubt.", "r²SCAN+rVV10": 2.3, "HSE06-D3(BJ)": 2.23, "rev-vdW-DF2": 1.95, "RPBE": 1.83}, {"member": "H* + H* → H₂(g), at the two atoms of one dimer (Ge–H and Si–H)", "note": "Its own record lists a doubt.", "r²SCAN+rVV10": 2.01, "HSE06-D3(BJ)": 2.0, "rev-vdW-DF2": 1.76, "RPBE": 1.78}], "agreement": {"margin": 0.03, "all methods but RPBE": {"on_each_member's_sign": {"agree": 2, "disagree": 0}, "on_each_pair's_order": {"agree": 1, "disagree": 0}}, "all methods": {"on_each_member's_sign": {"agree": 2, "disagree": 0}, "on_each_pair's_order": {"agree": 1, "disagree": 0}}, "HSE06-D3(BJ) against r²SCAN+rVV10": {"on_each_member's_sign": {"agree": 2, "disagree": 0}, "on_each_pair's_order": {"agree": 1, "disagree": 0}, "mean_difference": -0.04, "mean_absolute_difference_as_percent_of_the_mean_size": 1.9, "mean_absolute_difference_in_changes_between_members_as_percent_of_their_mean_size": 20.7}, "rev-vdW-DF2 against r²SCAN+rVV10": {"on_each_member's_sign": {"agree": 2, "disagree": 0}, "on_each_pair's_order": {"agree": 1, "disagree": 0}, "mean_difference": -0.3, "mean_absolute_difference_as_percent_of_the_mean_size": 13.9, "mean_absolute_difference_in_changes_between_members_as_percent_of_their_mean_size": 34.5}, "RPBE against r²SCAN+rVV10": {"on_each_member's_sign": {"agree": 2, "disagree": 0}, "on_each_pair's_order": {"agree": 1, "disagree": 0}, "mean_difference": -0.35, "mean_absolute_difference_as_percent_of_the_mean_size": 16.2, "mean_absolute_difference_in_changes_between_members_as_percent_of_their_mean_size": 82.8}}}, {"quantity": "the reaction energy, in eV", "methods_and_checks": ["Plane-wave PAW DFT on slabs in the DFT code, with no zero-point terms. A learned potential proposed the structures, r²SCAN+rVV10 converged them, and any other method is a single point on those. This sort of step missed our check against measurements. Against 6 measured barriers to the desorption of H₂ from Si, Ge and diamond, and of HCl and HBr from Ge, with zero-point terms added and the lowest of our mechanisms for each, r²SCAN+rVV10 was off by 0.33 eV on average (15% of their mean size), and too high in 4. On the same structures the error was 0.34 eV (15%) in HSE06-D3(BJ), 0.43 eV (19%) in rev-vdW-DF2, 0.49 eV (21%) in RPBE. Of 8 differences over 0.3 eV between those cases, r²SCAN+rVV10 had the right sign in 8, and was off by 0.63 eV (39%) on average. Most of the references rest on desorption peaks with an assumed prefactor, and are uncertain by about 15%. The largest misses, on diamond, are each for one mechanism. RPBE has no dispersion term, so can put a state that dispersion binds, as it does a large adsorbed molecule, far too high. The methods' agreement is therefore also counted without it."], "members": [{"member": "Cl* + H* → HCl(g), at the two atoms of one dimer (Ge–Cl and Si–H)", "note": "Its own record lists a doubt.", "r²SCAN+rVV10": 2.3, "HSE06-D3(BJ)": 2.23, "rev-vdW-DF2": 1.95, "RPBE": 1.65}, {"member": "H* + H* → H₂(g), at the two atoms of one dimer (Ge–H and Si–H)", "note": "Its own record lists a doubt.", "r²SCAN+rVV10": 1.58, "HSE06-D3(BJ)": 1.53, "rev-vdW-DF2": 1.19, "RPBE": 1.06}], "agreement": {"margin": 0.03, "all methods but RPBE": {"on_each_member's_sign": {"agree": 2, "disagree": 0}, "on_each_pair's_order": {"agree": 1, "disagree": 0}}, "all methods": {"on_each_member's_sign": {"agree": 2, "disagree": 0}, "on_each_pair's_order": {"agree": 1, "disagree": 0}}, "HSE06-D3(BJ) against r²SCAN+rVV10": {"on_each_member's_sign": {"agree": 2, "disagree": 0}, "on_each_pair's_order": {"agree": 1, "disagree": 0}, "mean_difference": -0.06, "mean_absolute_difference_as_percent_of_the_mean_size": 3.1, "mean_absolute_difference_in_changes_between_members_as_percent_of_their_mean_size": 2.8}, "rev-vdW-DF2 against r²SCAN+rVV10": {"on_each_member's_sign": {"agree": 2, "disagree": 0}, "on_each_pair's_order": {"agree": 1, "disagree": 0}, "mean_difference": -0.37, "mean_absolute_difference_as_percent_of_the_mean_size": 19.1, "mean_absolute_difference_in_changes_between_members_as_percent_of_their_mean_size": 5.6}, "RPBE against r²SCAN+rVV10": {"on_each_member's_sign": {"agree": 2, "disagree": 0}, "on_each_pair's_order": {"agree": 1, "disagree": 0}, "mean_difference": -0.585, "mean_absolute_difference_as_percent_of_the_mean_size": 30.2, "mean_absolute_difference_in_changes_between_members_as_percent_of_their_mean_size": 18.1}}}]}